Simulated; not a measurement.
{"formula": "LiCrP2O7", "space_group": "C2", "property": "band gap", "method": {"name": "HSE06, without phonons or spin–orbit coupling", "program": "dft", "known_error": "In our tests on 44 magnetic insulators of 3d metals, HSE06 missed the measured gap, mostly an edge of absorption, by 0.7 eV on average, and was usually too wide."}, "notes": ["Whether the gap is direct is judged in the zone of the magnetic cell, which is twice as large as the crystal's primitive cell and folds its bands.", "Excitations within a partly filled d shell can absorb light far below this gap.", "The remaining notes are on the crystal's structure and ground state.", "r²SCAN+U can choose the wrong magnetic order, or give one to a crystal that really has none."], "values": {"band_gap_eV": 5.07, "gap_type": "direct", "least_direct_gap_eV": 5.07, "sizes_of_the_largest_moments_within_atomic_spheres_μB": {"Cr": 2.45}}, "structure": {"cell": {"a": 6.48, "b": 8.047, "c": 4.469, "beta": 103.49}, "sites": [["Li", "2a", 0, 0, 0], ["Cr", "2a", 0, 0.3723, 0], ["P", "4c", 0.208, 0.7122, 0.4105], ["O", "2b", 0, 0.7835, 0.5], ["O", "4c", 0.1277, 0.1941, 0.2842], ["O", "4c", 0.1666, 0.5453, 0.2575], ["O", "4c", 0.2476, 0.3496, 0.8023]], "relaxed_in": "r²SCAN+U (U = 1 eV on Cr)", "starting_structure": "a calculated one from the Materials Project"}, "ground_state": {"method": "r²SCAN+U", "program": "dft", "energy_above_hull_meV_per_atom": 0, "band_gap_eV": 3.5, "magnetic_order": "antiferromagnetic"}, "run_times": {"this_property": ["HSE06 single point with band energies (22 atoms, 3×3×3 k-mesh, bands at 9 k-points, spin-polarised): 30 s on 16 vCPUs (AMD EPYC)."]}}